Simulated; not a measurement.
{"formula": "Ba2MnPuS5", "space_group": "Cmc2_1", "property": "relaxed structure and formation energy", "method": {"name": "r²SCAN+rVV10", "program": "dft", "known_error": "On compounds of Pa to Cm in our tests, with or without rVV10, it missed over 50 measured formation enthalpies by 0.07 to 0.08 eV per atom and 147 volumes by 2.2% on average."}, "notes": ["A learned potential took the relaxation's first steps, and DFT finished it. No distortion of lower symmetry was looked for, except any that an order of spins or orbitals brings, so the crystal may be unstable against one.", "The values with spin–orbit coupling rest on a further run, with no atom moved and the spins started along c. All the others leave it out. With Pa to Cm we haven't tested the coupling's effect on the formation energy against measurement, and it can differ much between functionals and between programs.", "The hull is built from a list of measured and predicted phases of these elements, in the same method. Most of those were relaxed by a learned potential and then loosely by DFT, which in a few left the potential's cell as it was.", "In our tests the cohesive energies of 22 transition metals missed by 0.4 eV per atom on average, and a compound carries its elements' errors in proportion.", "In our tests the cohesive energies of Th to Cm missed by up to 1 eV per atom.", "The density takes Pu's mass number as 244.", "A label such as Ba1 counts that element's sites, in the structure's order.", "Our list of phases has no other structure of this formula, so none was compared.", "A partly filled 5f shell has several states in r²SCAN, and a calculation can end in one that is up to 0.1 eV per atom above the lowest, with another gap and another ranking of the magnetic orders.", "The moments on plutonium are the spins alone, without the orbital moment, which opposes the spin and is usually as large or larger. The real moments on plutonium, and their order, may be quite different, or they may vanish. With five 5f electrons plutonium's real moment is about 1 μB at most, and with six it is zero, so a larger spin here doesn't mean a larger real moment.", "Plutonium has no stable isotope, so this crystal is radioactive.", "r²SCAN+rVV10 can choose the wrong magnetic order, or give one to a crystal that really has none."], "caution": "Some of these results are doubtful; see the notes after them.", "values": {"formation_energy_eV_per_atom": -1.983, "energy_above_hull_meV_per_atom": 12, "cohesive_energy_eV_per_atom": 4.98, "band_gap_eV": 0.45, "gap_is_direct": false, "least_direct_gap_eV": 0.48, "density_g_per_cm3": 5.2, "volume_Å3_per_atom": 26.04, "magnetic_order": "antiferromagnetic", "kind_of_order_is_decided_in_this_method": true, "net_moment_μB_per_formula_unit": 0.0, "formation_energy_with_spin_orbit_eV_per_atom": -1.992, "band_gap_with_spin_orbit_eV": 0.46, "dimensions_of_bonding": 3, "is_polar": true, "nearest_neighbours_Å": {"Mn–S": 2.31, "Pu–S": 2.61, "Ba–S": 3.07}, "neighbours": {"Ba1": "8 S at 3.10 to 3.49 Å", "Ba2": "8 S (7 at 3.07 to 3.38 and 1 at 3.87 Å) [1 more S at 4.14 Å]", "Mn": "4 S (1 at 2.31, 2 at 2.40 and 1 at 2.49 Å) [MnS₄, with angles of 97, 101, 116 and 121°]", "Pu": "6 S at 2.61 to 2.76 Å [PuS₆ octahedron, angles 81 to 100°]", "S1": "2 Mn at 2.40 Å (121° apart), 1 Pu at 2.71 Å and 2 Ba at 3.44 and 3.87 Å", "S2": "2 Pu at 2.73 Å (100° apart) and 3 Ba (1 at 3.22 and 2 at 3.28 Å)", "S3": "1 Mn at 2.49 Å, 2 Pu at 2.76 Å and 3 Ba (1 at 3.38 and 2 at 3.49 Å)", "S4": "1 Pu at 2.61 Å and 4 Ba at 3.18 Å", "S5": "1 Mn at 2.31 Å and 4 Ba (2 at 3.07 and 2 at 3.10 Å)"}, "shortest_distances_of_other_pairs_Å": {"Mn–Pu": 3.51, "Ba–Mn": 3.96}, "lowest_mixture_of_other_formulas": [{"formula": "Ba3MnPuS6", "space_group": "R-3c", "share_of_atoms": 0.611, "formation_energy_eV_per_atom": -2.097, "structure_is_by_analogy": true}, {"formula": "Pu3S5", "space_group": "Pnma", "share_of_atoms": 0.148, "formation_energy_eV_per_atom": -2.043, "structure_is_by_analogy": true}, {"formula": "BaMnS2", "space_group": "Pnma", "share_of_atoms": 0.148, "formation_energy_eV_per_atom": -1.825, "structure_is_from": "the Materials Project"}, {"formula": "BaMnS3", "space_group": "Pnma", "share_of_atoms": 0.093, "formation_energy_eV_per_atom": -1.518, "structure_is_from": "OQMD"}], "energy_above_that_mixture_meV_per_atom": 12}, "structure": {"cell": {"a": 4.17, "b": 17.677, "c": 12.716}, "sites": [["Ba", "4a", 0, 0.1102, 0], ["Ba", "4a", 0, 0.1258, 0.3674], ["Mn", "4a", 0, 0.4456, 0.2468], ["Pu", "4a", 0, 0.2034, 0.6673], ["S", "4a", 0, 0.0503, 0.6534], ["S", "4a", 0, 0.291, 0.0292], ["S", "4a", 0, 0.3121, 0.3082], ["S", "4a", 0, 0.3509, 0.6811], ["S", "4a", 0, 0.4975, 0.9107]], "relaxed_in": "r²SCAN+rVV10", "before_relaxation": {"source": "a calculated one from the Alexandria database", "space_group": "Cmc2_1", "cell": {"a": 4.187, "b": 17.851, "c": 12.951}, "sites": [["Ba", "4a", 0, 0.1158, 0], ["Ba", "4a", 0, 0.1255, 0.3589], ["Mn", "4a", 0, 0.4424, 0.2559], ["Pu", "4a", 0, 0.199, 0.6631], ["S", "4a", 0, 0.0457, 0.6685], ["S", "4a", 0, 0.2972, 0.0265], ["S", "4a", 0, 0.3138, 0.3048], ["S", "4a", 0, 0.3471, 0.6775], ["S", "4a", 0, 0.4992, 0.9122]]}}, "notes_on_the_results": {"notes": ["Through its 8 S, Ba1 shares faces with 3 Ba, edges with 3 Ba, 2 Mn and 3 Pu, and corners with 4 Ba, 2 Mn and 3 Pu. Through its 8 S, Ba2 shares faces with 3 Ba and 1 Pu, edges with 3 Ba and 2 Pu, and corners with 4 Ba, 5 Mn and 2 Pu. Through its 4 S, Mn shares edges with 2 Ba and 2 Pu, and corners with 7 Ba and 2 Mn (Mn–S–Mn 121°). Through its 6 S, Pu shares a face with 1 Ba, edges with 5 Ba, 2 Mn and 2 Pu, and corners with 5 Ba.", "The formation energy is relative to bcc Ba, antiferromagnetic δ-Mn (lower in r²SCAN+rVV10 than its usual form), distorted δ-Pu (not its usual form, antiferromagnetic in r²SCAN+rVV10, unlike the real metal) and orthorhombic S₈.", "In its magnetic order, a distortion strains the crystal by up to 0.4% and shifts atoms by up to 0.03 Å, which is averaged out in the structure that is given.", "Its gap is called direct or indirect in the zone of the magnetic cell, which is twice as large as the crystal's primitive cell and folds its bands. r²SCAN puts the filled 5f levels of plutonium too high and the empty ones too low, so the real gap may be much wider than r²SCAN's.", "Spin–orbit coupling changes the gap by at most a third, and on average narrows the direct gaps by under a third of the least one, so the bands are taken not to be inverted by it. Its band edges weren't searched for again with spin–orbit coupling, so its gap with that may be too wide."]}, "run_times": {"relaxation_and_ground_state": ["The learned potential PET-OMat, first guess at the structure, which DFT may not use (18 atoms): 12 s on 4 vCPUs (AMD EPYC).", "r²SCAN+rVV10 single point (18 atoms, 24 k-points, spin-polarised): 3.4 min on 4 vCPUs (Intel Xeon).", "r²SCAN+rVV10 single point, 20 runs (spin-polarised): from 56 s (18 atoms, 120 k-points, light settings) to 8.8 min (36 atoms, 72 k-points, light settings) on 16 vCPUs, summing to 47 min.", "r²SCAN+rVV10 relaxation, 2 runs (spin-polarised): 7.1 min (18 atoms, 120 k-points, 8 steps) and 14 min (36 atoms, 24 k-points, 7 steps) on 16 vCPUs.", "r²SCAN+rVV10 single point with band energies, 3 runs (36 atoms, spin-polarised): from 6.2 min (12 k-points, bands at 13 k-points) to 21 min (96 k-points, bands at 21 k-points) on 16 vCPUs, summing to 37 min.", "r²SCAN+rVV10+SOC single point with band energies (36 atoms, 12 k-points, bands at 13 k-points): 17 min on 16 vCPUs (AMD EPYC).", "Together these used 33 vCPU-hours."]}}